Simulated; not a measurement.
{"case": "P in place of Si at the interface of SiO₂ on Si(001), abrupt model", "method": "The results below are calculated by density functional theory, and not measured. Each follows the name of its functional. The learned potential PET-MAD relaxed 287 starting structures. From its lowest and displacements of the best, r²SCAN in our DFT code (PAW, 500 eV, Gaussian smearing of 0.1 eV) relaxed 27 to 0.02 eV/Å on a shifted 3×3 k-mesh, and gave the listed sites' values on 6×6. The slab has a dipole correction. Its two ends are held, at the distance that PET-MAD's relaxation or else the clean cell gave, unless r²SCAN's stress across it was over 0.3 GPa and so reset that. HSE06, also in our DFT code, ran on the whole cell at r²SCAN's structures. Its value is its difference from r²SCAN on 3×3, added to r²SCAN's. Taking that on 2×2 instead moves the energies and shifts that are given by up to 0.04 eV. For 1 of HSE06's sites our DFT code warned that a state with a gap or unpaired electrons might lie lower, which wasn't pursued. For the lower density, only each region's lowest site, and any undistorted rival of a distorted one, were relaxed again by r²SCAN in a wider cell, with spin where they had it and values on 3×3. The meshes leave a change of under about 0.03 eV between the densities unresolved. A site has spin only where a moment is given, but HSE06 also allows it on the others that have no wide gap. Nothing has spin–orbit coupling.", "check_against_measurements": "This method failed its check against measurements: at Si/SiO₂, r²SCAN missed six segregation energies from silicon's interior by 0.46 eV (root mean square), binding all five donors and acceptors 0.4 to 0.5 eV too weakly, and HSE06 did no better. Four energies that involve the oxide's interior put the dopant 2.5 to 4.6 eV too high there, and five potential steps missed measured changes in the band offset, mostly at unknown densities of dopant, by 1.06 eV, against 0.64 eV for guessing no change. No measurement tested the offsets themselves, which site is lowest, or any interface but SiO₂ on Si and on SiC.", "numerical_checks": "In 13 cases at insulators, r²SCAN single points in VASP came within 0.06 eV of our DFT code's for one segregation energy each and any shift, and a finer k-mesh moved those by up to 0.03 eV. A longer search found one lower site for that energy, of N by 0.18 eV, and a form of Se in Si that only a dense sheet can take.", "limits": "This is one ordered interface at 0 K, with one dopant atom in each cell. It has no steps, dislocations, vacancies, clusters or second phases, which can dominate a real sample, and nothing tests whether so much of the dopant would dissolve.", "interface": "Calculated figures here are r²SCAN's, unless another method is named. The slab has 29 Å of Si(001), at r²SCAN's lattice constant (a = 5.444 Å), under 15 Å of SiO₂. The oxide is one small network of SiO₄ tetrahedra, of about 2.2 g/cm³ on average, which stands in for the glass but repeats with the cell. The middle of its widest cage is about 2.9 Å from the nearest atom. No bond dangles, and hydrogen closes both outer faces. The cell has four Si atoms that bond both to O and to the semiconductor, with which they are counted. They lie in one plane, and each has two O neighbours. Two O atoms each bridge two of them. It is from 288 networks that were annealed by switching bonds under a model of springs. Of the denser ones with this bonding, the learned potential PET-MAD picked and annealed four of low energy, and r²SCAN's energies chose among those. A real interface has many local structures, and this is only one. It was relaxed in r²SCAN with its top free, and its outer atoms at both ends are held from then on. Two dozen coolings of 3 ps with PET-MAD, which began at 700 to 1900 K, reached no lower structure (by more than 0.015 eV, once r²SCAN had relaxed the nearest).", "definitions": "The segregation energy is that of the cell with P on the lowest site found at the interface, less that with it on the lowest found in one side's interior, both in place of Si. It is negative where the dopant prefers the interface, which reaches from about 3.9 Å under the boundary to 4.3 Å over it. The boundary is the height at which Si, below, meets SiO₂. The energies in sites count from that lowest site at the interface. Every cell is neutral and has one dopant, so in an interior too the dopants form a sheet. Its carriers can pass to the other side, 1 to 2 nm away, so that reference isn't a bulk crystal's at a set Fermi level. The shift, or potential step, is the rise that the dopant gives to the bands of SiO₂ against those of Si, from the electrostatic potential at each side's deep atoms. P was also tried in place of O or as an interstitial, with DFT only where the potential put that near the lowest. Sites that replace different atoms are compared at the chemical potentials that the crystals Si and SiO₂ set, which is the oxygen-poor limit, with silica or germania in the quartz form.", "warnings": ["Some of these results are doubtful; see the notes after them."], "dopant_density_in_1e14_per_cm2": 1.69, "segregation_energy_eV": {"from the interior of Si": {"r2SCAN": -0.22, "HSE06": -0.19}, "from the interior of SiO₂": {"r2SCAN": null, "HSE06": null}}, "potential_step_eV": {"r2SCAN": -0.66, "HSE06": -0.67}, "lowest_site_at_the_interface": {"relaxed_in": "r2SCAN", "place": "the second atomic layer of Si", "sort": "in place of Si", "height_over_the_boundary_A": -1.9, "neighbours": "4 Si at 2.32 to 2.34 Å", "replaces_atom": 5}, "partition_energy_eV": {"inside SiO₂ less inside Si": {"r2SCAN": null, "HSE06": null}}, "at_a_lower_density_in_r2SCAN": {"dopant_density_in_1e14_per_cm2": 0.84, "segregation_energy_eV": {"from the interior of Si": -0.3, "from the interior of SiO₂": null}, "potential_step_eV": -0.43, "neighbours_at_the_interface": "4 Si at 2.33 to 2.35 Å"}, "sites": [{"relaxed_in": "r2SCAN", "place": "the interior of Si", "sort": "in place of Si", "height_over_the_boundary_A": -12.7, "neighbours": "4 Si at 2.36 Å", "replaces_atom": 37, "counts_as_the_interface": false, "energy_eV": {"r2SCAN": 0.22, "HSE06": 0.19}}, {"relaxed_in": "r2SCAN", "place": "the sixth atomic layer of Si", "sort": "in place of Si", "height_over_the_boundary_A": -7.3, "neighbours": "4 Si at 2.35 to 2.37 Å", "replaces_atom": 24, "counts_as_the_interface": false, "energy_eV": {"r2SCAN": 0.24}, "raises_the_upper_ends_levels_against_the_lowers_by_eV": {"r2SCAN": -0.29}}, {"relaxed_in": "r2SCAN", "place": "the third atomic layer of Si", "sort": "in place of Si", "height_over_the_boundary_A": -3.2, "neighbours": "4 Si at 2.32 to 2.38 Å", "replaces_atom": 10, "counts_as_the_interface": true, "energy_eV": {"r2SCAN": 0.34}, "potential_step_eV": {"r2SCAN": -0.46}}, {"relaxed_in": "r2SCAN", "place": "the second atomic layer of Si", "sort": "in place of Si", "height_over_the_boundary_A": -1.9, "neighbours": "4 Si at 2.32 to 2.34 Å", "replaces_atom": 5, "counts_as_the_interface": true, "energy_eV": {"r2SCAN": 0.0, "HSE06": 0.0}, "potential_step_eV": {"r2SCAN": -0.66, "HSE06": -0.67}}, {"relaxed_in": "r2SCAN", "place": "the second atomic layer of Si", "sort": "in place of Si", "height_over_the_boundary_A": -1.9, "neighbours": "4 Si at 2.32 to 2.34 Å", "replaces_atom": 6, "counts_as_the_interface": true, "energy_eV": {"r2SCAN": 0.09, "HSE06": 0.07}, "potential_step_eV": {"r2SCAN": -0.72, "HSE06": -0.76}}, {"relaxed_in": "r2SCAN", "place": "the second atomic layer of Si", "sort": "in place of Si", "height_over_the_boundary_A": -1.8, "neighbours": "4 Si at 2.33 to 2.36 Å", "replaces_atom": 8, "counts_as_the_interface": true, "energy_eV": {"r2SCAN": 0.17}, "potential_step_eV": {"r2SCAN": -0.72}}, {"relaxed_in": "r2SCAN", "place": "the first atomic layer of Si", "sort": "in place of Si", "height_over_the_boundary_A": -0.7, "neighbours": "2 O at 1.58 to 1.61 Å and 2 Si at 2.31 to 2.32 Å", "replaces_atom": 3, "counts_as_the_interface": true, "energy_eV": {"r2SCAN": 2.23}, "potential_step_eV": {"r2SCAN": -0.74}}, {"relaxed_in": "r2SCAN", "place": "the interior of SiO₂", "sort": "in place of O", "height_over_the_boundary_A": 7.6, "neighbours": "2 Si at 2.19 to 2.20 Å", "replaces_atom": 144, "moved_off_that_site_A": 0.9, "largest_move_of_another_atom_A": 0.7, "moment_muB": {"r2SCAN": 1.0}, "counts_as_the_interface": false, "energy_eV": {"r2SCAN": 1.48}}, {"relaxed_in": "r2SCAN", "place": "the interior of SiO₂", "sort": "in place of O", "height_over_the_boundary_A": 8.0, "neighbours": "2 Si at 2.21 Å", "replaces_atom": 161, "moved_off_that_site_A": 1.3, "largest_move_of_another_atom_A": 0.8, "moment_muB": {"r2SCAN": 1.0}, "counts_as_the_interface": false, "energy_eV": {"r2SCAN": 1.6}, "raises_the_upper_ends_levels_against_the_lowers_by_eV": {"r2SCAN": -0.13}}, {"relaxed_in": "r2SCAN", "place": "the interior of SiO₂", "sort": "in place of Si", "height_over_the_boundary_A": 8.1, "neighbours": "4 O at 1.60 to 1.69 Å", "replaces_atom": 110, "largest_move_of_another_atom_A": 1.1, "moment_muB": {"r2SCAN": 1.0}, "counts_as_the_interface": false, "energy_eV": {"r2SCAN": 4.92}}, {"relaxed_in": "r2SCAN", "place": "the interior of SiO₂", "sort": "in place of Si", "height_over_the_boundary_A": 8.2, "neighbours": "4 O at 1.54 to 1.55 Å", "replaces_atom": 110, "counts_as_the_interface": false, "energy_eV": {"r2SCAN": 5.41}, "raises_the_upper_ends_levels_against_the_lowers_by_eV": {"r2SCAN": -2.86}}, {"relaxed_in": "r2SCAN", "place": "the interior of SiO₂", "sort": "in place of Si", "height_over_the_boundary_A": 8.5, "neighbours": "4 O at 1.59 to 1.66 Å", "replaces_atom": 110, "moved_off_that_site_A": 0.4, "largest_move_of_another_atom_A": 1.0, "moment_muB": {"r2SCAN": 1.0}, "counts_as_the_interface": false, "energy_eV": {"r2SCAN": 4.79, "HSE06": 4.59}}], "change_in_an_electrons_potential_energy": {"about": "In r²SCAN, with the dopant on that lowest site: the median over the other atoms in slices of 4 Å, against the deep atoms of Si.", "height_over_the_boundary_A": [-29, -26, -22, -18, -14, -10, -6, -2, 3, 7, 10, 14], "eV": [0.01, 0.01, 0.01, -0.01, -0.05, -0.12, -0.28, -0.6, -0.66, -0.66, -0.66, -0.66]}, "why_null": ["For r²SCAN's segregation energy from SiO₂, HSE06's segregation energy from SiO₂, r²SCAN's partition energy, HSE06's partition energy and the lower density's energy from SiO₂: such values for the interior of SiO₂ missed measurements by 2.5 eV or more, so the calculated energies in the oxide are given only in sites."], "structures": {"about": "Cartesian positions in Å, both relaxed in r²SCAN. The doped one has the lowest site at the interface, and began from PET-MAD's relaxed structure. Atoms count from 1.", "cell": [[7.6995, 0.0, 0.0], [0.0, 7.6995, 0.0], [0.0, 0.0, 59.0747]], "boundary_z": 36.48, "held_atoms": [81, 82, 83, 84, 85, 86, 87, 88, 89, 90, 91, 92, 93, 94, 95, 96, 103, 106, 109, 113, 117, 118, 119, 120, 122, 126, 132, 148, 150, 155], "clean": ["Si 3.843 2.349 35.931", "Si 3.910 5.507 36.017", "Si 7.666 1.525 35.892", "Si 0.000 6.081 36.007", "Si 5.747 1.912 34.605", "Si 5.798 5.778 34.652", "Si 1.916 1.953 34.639", "Si 1.952 5.795 34.719", "Si 5.817 3.858 33.279", "Si 5.726 7.686 33.264", "Si 1.970 0.003 33.310", "Si 1.887 3.890 33.304", "Si 3.845 3.860 31.965", "Si 3.836 7.684 31.887", "Si 0.009 0.011 31.967", "Si 0.009 3.881 31.897", "Si 3.846 1.942 30.580", "Si 3.842 5.756 30.556", "Si 0.011 1.927 30.582", "Si 0.001 5.809 30.562", "Si 5.778 1.935 29.223", "Si 5.774 5.785 29.205", "Si 1.927 1.933 29.210", "Si 1.921 5.780 29.196", "Si 5.781 3.855 27.851", "Si 5.770 0.014 27.851", "Si 1.930 0.010 27.845", "Si 1.918 3.853 27.842", "Si 3.852 3.856 26.491", "Si 3.852 0.011 26.482", "Si 7.698 0.009 26.491", "Si 7.697 3.853 26.480", "Si 3.851 1.935 25.123", "Si 3.852 5.781 25.127", "Si 7.698 1.928 25.121", "Si 7.698 5.783 25.127", "Si 5.774 1.931 23.760", "Si 5.775 5.781 23.764", "Si 1.925 1.932 23.763", "Si 1.925 5.781 23.766", "Si 5.775 3.856 22.401", "Si 5.774 0.005 22.401", "Si 1.926 0.005 22.403", "Si 1.924 3.857 22.403", "Si 3.849 3.856 21.041", "Si 3.849 0.005 21.039", "Si 0.000 0.005 21.041", "Si 0.000 3.856 21.040", "Si 3.850 1.930 19.680", "Si 3.849 5.779 19.678", "Si 0.000 1.930 19.680", "Si 0.000 5.780 19.679", "Si 5.775 1.929 18.319", "Si 5.775 5.779 18.318", "Si 1.925 1.929 18.318", "Si 1.925 5.779 18.317", "Si 5.775 3.854 16.957", "Si 5.775 0.004 16.957", "Si 1.925 0.004 16.957", "Si 1.925 3.854 16.956", "Si 3.850 3.853 15.596", "Si 3.850 0.003 15.595", "Si 0.000 0.003 15.596", "Si 0.000 3.853 15.595", "Si 3.850 1.928 14.234", "Si 3.850 5.777 14.235", "Si 0.000 1.928 14.234", "Si 0.000 5.778 14.234", "Si 5.775 1.927 12.873", "Si 5.775 5.777 12.874", "Si 1.925 1.927 12.873", "Si 1.925 5.777 12.874", "Si 5.775 3.852 11.513", "Si 5.775 0.002 11.513", "Si 1.925 0.002 11.513", "Si 1.925 3.852 11.513", "Si 3.850 3.850 10.153", "Si 3.850 0.000 10.153", "Si 7.700 0.000 10.153", "Si 7.700 3.850 10.153", "Si 3.850 1.925 8.796", "Si 3.850 5.775 8.796", "Si 0.000 1.925 8.796", "Si 0.000 5.775 8.796", "Si 5.775 1.925 7.435", "Si 5.775 5.775 7.435", "Si 1.925 1.925 7.435", "Si 1.925 5.775 7.435", "H 5.775 0.771 6.500", "H 5.775 3.079 6.500", "H 5.775 6.929 6.500", "H 5.775 4.621 6.500", "H 1.925 3.079 6.500", "H 1.925 0.771 6.500", "H 1.925 4.621 6.500", "H 1.925 6.929 6.500", "Si 2.503 0.457 43.244", "Si 2.191 3.413 42.902", "Si 4.037 0.150 38.207", "Si 5.508 4.362 40.157", "Si 4.369 4.125 49.252", "Si 5.080 4.545 43.106", "Si 2.013 3.015 51.055", "Si 2.470 4.147 39.978", "Si 6.377 7.444 40.085", "Si 1.561 7.623 50.669", "Si 7.018 1.248 45.543", "Si 1.193 6.640 45.684", "Si 6.255 0.644 50.595", "Si 7.571 4.039 44.654", "Si 5.582 0.017 43.004", "Si 5.006 1.425 47.889", "Si 6.701 3.592 51.201", "Si 0.070 3.739 38.158", "Si 3.050 6.673 48.126", "Si 1.749 7.223 40.291", "H 6.533 4.315 52.465", "H 2.274 3.100 52.499", "H 2.160 6.969 51.837", "H 5.153 7.504 51.079", "O 2.300 6.230 46.774", "O 3.147 3.852 50.273", "O 1.985 6.841 49.324", "O 1.953 0.068 41.785", "O 5.694 1.403 46.439", "O 6.261 2.039 51.434", "O 0.322 0.186 46.231", "O 2.261 3.235 41.296", "O 6.003 3.924 44.262", "O 5.458 6.111 43.092", "O 6.636 3.599 39.301", "O 7.649 7.562 50.820", "O 7.560 2.498 37.176", "O 2.856 0.152 39.306", "O 0.103 2.668 45.480", "O 6.081 0.992 49.020", "O 3.902 3.915 36.449", "O 7.693 7.671 36.447", "O 3.782 0.385 47.885", "O 0.258 7.572 39.765", "O 0.201 5.372 45.500", "O 6.602 0.662 44.080", "O 5.896 5.915 40.153", "O 3.508 4.247 43.390", "O 1.961 5.629 40.343", "O 6.090 0.429 41.524", "O 5.486 3.861 41.692", "O 0.554 3.650 50.724", "O 3.995 6.453 37.362", "O 2.066 1.465 50.578", "O 1.931 7.089 44.309", "O 3.784 1.404 37.243", "O 7.637 5.158 37.368", "O 4.124 5.525 48.493", "O 5.765 4.254 50.058", "O 0.829 4.162 43.343", "O 5.475 0.402 38.914", "O 4.458 2.914 48.187", "O 4.105 0.566 43.270", "O 1.557 3.595 38.774", "O 2.056 1.963 43.591", "O 4.027 4.136 39.540"], "doped": ["Si 3.843 2.358 35.886", "Si 3.920 5.497 36.044", "Si 7.662 1.564 35.861", "Si -0.007 6.136 36.043", "P 5.750 1.931 34.607", "Si 5.803 5.800 34.704", "Si 1.911 1.973 34.632", "Si 1.952 5.818 34.783", "Si 5.820 3.878 33.318", "Si 5.734 7.710 33.305", "Si 1.978 0.007 33.358", "Si 1.881 3.928 33.355", "Si 3.838 3.867 32.022", "Si 3.838 7.719 31.931", "Si 0.021 0.041 32.020", "Si 0.016 3.884 31.937", "Si 3.848 1.962 30.618", "Si 3.865 5.777 30.620", "Si 0.016 1.944 30.618", "Si -0.014 5.824 30.623", "Si 5.781 1.951 29.267", "Si 5.776 5.801 29.251", "Si 1.931 1.949 29.252", "Si 1.925 5.796 29.272", "Si 5.785 3.871 27.897", "Si 5.772 0.028 27.897", "Si 1.935 0.018 27.900", "Si 1.921 3.876 27.898", "Si 3.853 3.872 26.538", "Si 3.853 0.021 26.528", "Si 7.704 0.020 26.539", "Si 7.703 3.870 26.527", "Si 3.851 1.947 25.171", "Si 3.855 5.793 25.170", "Si 7.704 1.942 25.171", "Si 7.702 5.796 25.170", "Si 5.777 1.942 23.809", "Si 5.778 5.792 23.807", "Si 1.928 1.942 23.806", "Si 1.928 5.792 23.808", "Si 5.778 3.865 22.444", "Si 5.777 0.017 22.444", "Si 1.928 0.016 22.443", "Si 1.927 3.867 22.444", "Si 3.853 3.863 21.081", "Si 3.852 0.014 21.080", "Si 0.003 0.014 21.081", "Si 0.003 3.864 21.080", "Si 3.852 1.938 19.717", "Si 3.852 5.787 19.717", "Si 0.002 1.938 19.717", "Si 0.002 5.788 19.717", "Si 5.777 1.935 18.354", "Si 5.777 5.785 18.354", "Si 1.927 1.935 18.354", "Si 1.927 5.785 18.354", "Si 5.776 3.859 16.990", "Si 5.776 0.010 16.990", "Si 1.927 0.010 16.990", "Si 1.926 3.860 16.990", "Si 3.851 3.857 15.627", "Si 3.851 0.007 15.627", "Si 0.002 0.007 15.627", "Si 0.002 3.857 15.627", "Si 3.851 1.932 14.264", "Si 3.851 5.781 14.264", "Si 0.001 1.931 14.264", "Si 0.001 5.781 14.264", "Si 5.776 1.929 12.901", "Si 5.776 5.779 12.901", "Si 1.926 1.929 12.901", "Si 1.926 5.779 12.901", "Si 5.775 3.853 11.538", "Si 5.775 0.004 11.538", "Si 1.926 0.004 11.538", "Si 1.926 3.853 11.538", "Si 3.850 3.851 10.176", "Si 3.850 0.001 10.176", "Si 7.700 0.001 10.176", "Si 7.700 3.851 10.176", "Si 3.850 1.925 8.816", "Si 3.850 5.775 8.816", "Si 0.000 1.925 8.816", "Si 0.000 5.775 8.816", "Si 5.775 1.925 7.455", "Si 5.775 5.775 7.455", "Si 1.925 1.925 7.455", "Si 1.925 5.775 7.455", "H 5.775 0.771 6.521", "H 5.775 3.079 6.521", "H 5.775 6.929 6.521", "H 5.775 4.621 6.521", "H 1.925 3.079 6.521", "H 1.925 0.771 6.521", "H 1.925 4.621 6.521", "H 1.925 6.929 6.521", "Si 2.495 0.430 43.209", "Si 2.142 3.393 42.842", "Si 4.051 0.140 38.187", "Si 5.508 4.341 40.146", "Si 4.368 4.124 49.251", "Si 5.038 4.521 43.096", "Si 2.013 3.015 51.055", "Si 2.470 4.124 39.885", "Si 6.358 7.431 40.107", "Si 1.561 7.623 50.669", "Si 7.017 1.234 45.537", "Si 1.192 6.630 45.671", "Si 6.255 0.644 50.595", "Si 7.554 4.034 44.632", "Si 5.542 0.003 43.024", "Si 5.006 1.423 47.889", "Si 6.701 3.592 51.201", "Si 0.057 3.772 38.128", "Si 3.047 6.671 48.119", "Si 1.760 7.220 40.221", "H 6.533 4.315 52.465", "H 2.274 3.100 52.499", "H 2.160 6.969 51.837", "H 5.153 7.504 51.079", "O 2.301 6.227 46.763", "O 3.147 3.852 50.273", "O 1.985 6.844 49.320", "O 2.052 -0.042 41.737", "O 5.701 1.405 46.442", "O 6.261 2.039 51.434", "O 0.329 0.179 46.225", "O 2.208 3.271 41.233", "O 5.982 3.931 44.255", "O 5.351 6.102 43.091", "O 6.670 3.600 39.314", "O 7.649 7.562 50.820", "O 7.440 2.613 37.067", "O 2.806 0.233 39.217", "O 0.096 2.656 45.444", "O 6.080 0.989 49.020", "O 3.979 3.888 36.455", "O 7.612 7.740 36.469", "O 3.783 0.381 47.877", "O 0.240 7.579 39.797", "O 0.201 5.359 45.487", "O 6.588 0.613 44.093", "O 5.870 5.902 40.150", "O 3.475 4.174 43.370", "O 1.983 5.631 40.150", "O 6.062 0.404 41.547", "O 5.471 3.850 41.685", "O 0.554 3.650 50.724", "O 4.007 6.401 37.422", "O 2.066 1.465 50.578", "O 1.917 7.075 44.286", "O 3.916 1.339 37.130", "O 7.640 5.239 37.430", "O 4.121 5.522 48.490", "O 5.765 4.254 50.058", "O 0.799 4.161 43.312", "O 5.455 0.407 38.951", "O 4.456 2.911 48.188", "O 4.090 0.614 43.316", "O 1.563 3.536 38.684", "O 1.959 1.921 43.474", "O 4.043 4.069 39.505"]}, "notes_on_the_results": {"warnings": ["The doped cell has a partly filled band. So its step includes the band bending in Si by any carriers that balance the dopant's charge, and isn't a change in the band offset."]}, "run_times": ["r²SCAN relaxation in our DFT code, 42 runs (162 to 324 atoms): 82 to 1,783 s each on 16 vCPUs (AMD EPYC).", "search of the dopant's sites with the learned potential PET-MAD (162 atoms): 870 s on 16 vCPUs (AMD EPYC).", "r²SCAN single point in our DFT code, 28 runs (2 to 324 atoms): 4 to 349 s each on 16 vCPUs (AMD EPYC).", "r²SCAN single point in our DFT code, 5 runs (162 to 324 atoms): 234 to 379 s each on 32 vCPUs (AMD EPYC).", "HSE06 single point in our DFT code, 4 runs (162 atoms): 182 to 767 s each on 32 vCPUs (AMD EPYC).", "run in our DFT code that needed a larger machine, 2 runs (162 atoms): 456 to 498 s each on 32 vCPUs (AMD EPYC).", "run in our DFT code that needed a larger machine (162 atoms): 396 s on 60 vCPUs (AMD EPYC).", "HSE06 single point in our DFT code, 2 runs (162 atoms): 681 to 1,336 s each on 60 vCPUs (Intel Xeon).", "HSE06 single point in our DFT code, 4 runs (162 atoms): 93 to 312 s each on 16 vCPUs (AMD EPYC).", "run in our DFT code that needed a larger machine (162 atoms): 1,270 s on 16 vCPUs (AMD EPYC).", "r²SCAN relaxation in our DFT code (324 atoms): 538 s on 32 vCPUs (AMD EPYC).", "r²SCAN band edges of a bulk crystal in our DFT code, 2 runs (2 atoms): 4 to 5 s each on 16 vCPUs (AMD EPYC).", "HSE06 band edges of a bulk crystal in our DFT code (2 atoms): 6 s on 16 vCPUs (AMD EPYC)."]}